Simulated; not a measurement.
{"formula": "La4Bi3", "space_group": "I-43d", "property": "magnetic ground state among collinear orders", "method": {"name": "r²SCAN+rVV10", "program": "dft", "known_error": "On metals with no moment on V to Ni or in an f shell in our tests, it told rightly whether a magnet has a net moment or is an antiferromagnet in 4 of 7, gave moments to 7 of 18 that have no magnetic order, and made weak magnets' moments several times too large. Its competing phases and elements may have used one too. Put on one zero, their energies agreed within 0.13 meV per atom in nine of ten, but about one magnetic run in fifty ended in another state."}, "notes": ["The moments are spins alone, and a site's is that within a sphere whose radius is about 0.4 of its atom's shortest bond.", "The values with spin–orbit coupling rest on a further run, with no atom moved and the spins started along c. All the others leave it out."], "caution": "Some of these results are doubtful; see the notes after them.", "structure": {"cell": {"a": 9.86}, "sites": [["La", "16c", 0.0707, 0.0707, 0.0707], ["Bi", "12a", 0.375, 0, 0.25]], "relaxed_in": "r²SCAN+rVV10", "starting_structure": "a calculated one from the Materials Project"}, "values": {"magnetic_order": "ferromagnetic", "kind_of_order_is_decided_in_this_method": true, "net_moment_μB_per_formula_unit": 2.58, "magnetisation_T": 0.13, "site_moments_μB": {"La": 0.28}, "spin_polarisation_at_fermi_level_percent": -13, "with_spin_orbit": {"sizes_of_spin_moments_μB": {"La": 0.27}, "net_spin_moment_μB_per_formula_unit": 2.49}, "without_it_on_the_same_k_points": {"sizes_of_spin_moments_μB": {"La": 0.27}, "net_spin_moment_μB_per_formula_unit": 2.46}, "list_of_orders": [{"order": "parallel spins", "energy_meV_per_magnetic_atom": 0}, {"order": "no moments", "energy_meV_per_magnetic_atom": 12.0}]}, "ground_state": {"method": "r²SCAN+rVV10", "program": "dft", "energy_above_hull_meV_per_atom": 16}, "notes_on_the_results": {"notes": ["By their coarse meshes of k-points, the list's energies can be several meV off.", "The polarisation is averaged over about 0.1 eV, and is negative since it favours the minority spin.", "DFT often gives a metal weak moments that the real one lacks, so this one's may not be real.", "This is the lowest state found from seven collinear starts. The list's distances and energies, per La, are from rougher runs with fewer k-points, on the structure relaxed from parallel spins. With the two compared states relaxed and with the full k-points, the best other state lies 11.3 meV per La higher.", "It isn't a half-metal: the minority spin has a gap of 0.72 eV, but the Fermi level lies 0.25 eV above it."]}}